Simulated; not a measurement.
{"material": "amorphous SiO₂/largely crystalline HfO₂ with an oxide layer of Hg, at 3.6×10¹⁴ cations/cm²", "family": "thinner and thicker dipole layers between amorphous silica and largely crystalline hafnia", "design": {"dopant": "Hg", "codopant": null, "share": 50, "cations": 4}, "added_cations_1e14_per_cm2": {"Hg": 3.63}, "method": "Learned potentials made this structure. NEP89 quenched the two films, and PET-MAD relaxed them, and then, with every mass set to 25 u, melted the middle of the stack at 5000 K, held it at 3200 K for 4.5 ps, cooled it to 1400 K in 9 ps and then to 100 K, and relaxed it. r²SCAN at 500 eV (PAW, Γ point, dipole correction) then relaxed it for up to 12 steps, towards 0.12 eV/Å. Atoms tagged 0 stayed where the potentials put them, and those tagged 2 moved as one body. The undoped stacks' and crystalline oxides' values were calculated beforehand in the DFT code, with the same PAW files. A threshold shift is the vacuum step of a blank, which is the same stack with a layer of HfO₂, less this stack's. The blank's layer has as many cations as this one. What HSE06 adds to the blank is taken from a blank with eight. No cell was tested for whether bonds still join the silica to the hafnia.", "check_against_measurements": "At this dose the method failed its check. With La, Al and Y, mean shifts from the blank were 0.165 V off, where predicting no shift gives 0.166, though the three came out in the measured order. From the stack with no layer, which wasn't the check's zero, they were 0.05 V off. The measured values were interpolated or scaled from other doses, and the other elements and quantities are unchecked at this one. No measured shift was compared for Hg.", "limits": "There is no silicon channel, gate metal or fixed charge, and the layer was put at the interface by hand. The potentials have no explicit long-range electrostatics. PET-MAD's energies favour large dipoles more than r²SCAN's do, so it probably exaggerates differences between layers. The slab's free faces can set its gap. The melt's height is fixed by an assumed volume for each oxide, which the added thickness mostly repeats.", "note": "This is one small glass. Its step scatters from glass to glass by 0.6 to 1.2 V, depending on the layer, so only the mean of many is a prediction. A state's shares are as the DFT code divides it among the atoms, and another division would give other shares.", "zero_of_the_shifts": "The blank only adds HfO₂ to HfO₂, which should shift nothing, yet its vacuum step lies 0.21 ± 0.05 V from that of the stack with no layer, for an unknown cause. So the zero of these shifts is unsure by about that much, and those from the blank were mostly more negative than the measured ones.", "threshold_shift_of_all_cells_V": {"mean": -0.625, "standard_error": 0.087, "cells": 96, "mean_from_the_stack_with_no_layer": -0.365}, "left_out_of_the_mean_because": "the gap was under 0.2 eV", "r2SCAN": {"vacuum_step_hafnia_less_silica_eV": 0.776, "slab_gap_eV": 0.053, "highest_filled_state_shares": {"O": 0.95, "Si": 0.0, "Hf": 0.05, "Hg": 0.0}, "lowest_empty_state_shares": {"O": 0.42, "Si": 0.02, "Hf": 0.01, "Hg": 0.55}, "threshold_shift_V": -3.093, "largest_force_left_eV_per_angstrom": 0.546, "dopants": {"Hg": {"effective_coordination_number": 3.14, "oxygen_bond_angstrom": 2.163, "share_of_its_oxygens_on_Si": 0.38, "share_of_its_oxygens_on_Hf": 0.77}}, "Si_O_Si_bridges": 41, "oxygens_on_one_Si": 14, "O_O_bonds": 0}, "structure_from_the_learned_potentials": {"cell_angstrom": [10.5, 10.5, 28.0], "elements": "O O Si O Si O O O O O Si Si O O O O O O O Si O O Si O O O O O Si O O O O Si O Si O Si O O Si O O O Si O O O Si O Si Si Si Si Si O O O O O O O O O Si Si Si Si O Si O Si Hf O O O Hf Hf O O O O O O Hf Hf O O O O O O O O O O O O O O O Hf Hf O O Hf Hf O O Hf Hf O O O Hf O O Hf Hf Hf O Hf O O O O O Hf O O Hf Hf O Hf O O O O Hf Hf O O Hf Hf Hg O Hg Hg O Hg O O", "tags": "00010011011110000011101100110101000001010110010010111111110011111000000011221221212122212111122122222211211112222122112211212112221121111212111211111111", "positions_angstrom": [[3.497, 2.172, 6.349], [4.709, 10.22, 8.676], [0.591, 2.062, 8.711], [7.469, 2.568, 9.554], [2.102, 1.363, 6.359], [1.678, 7.81, 5.252], [0.772, 2.094, 10.29], [0.767, 0.248, 14.13], [9.574, 1.588, 8.368], [8.609, 0.358, 10.524], [6.787, 4.014, 9.859], [9.156, 5.255, 11.539], [5.429, 3.794, 10.713], [1.025, 2.388, 5.694], [9.637, 4.157, 6.442], [4.038, 8.484, 5.904], [7.383, 0.137, 8.318], [5.687, 0.768, 6.509], [6.976, 9.256, 11.91], [4.15, 4.589, 11.343], [9.95, 6.224, 10.497], [10.448, 8.305, 8.984], [2.145, 2.357, 11.105], [7.745, 4.894, 10.799], [1.365, 6.654, 7.632], [8.922, 6.267, 8.063], [8.246, 8.171, 10.064], [2.347, 7.842, 9.9], [2.509, 8.99, 6.01], [9.485, 9.266, 12.38], [2.26, 10.498, 5.484], [2.794, 3.816, 10.9], [4.19, 7.248, 8.28], [8.236, 1.189, 9.186], [9.948, 6.637, 5.717], [6.011, 10.142, 7.651], [7.526, 5.428, 6.022], [3.934, 7.442, 9.899], [5.747, 3.474, 6.424], [5.418, 0.568, 10.999], [4.978, 2.168, 6.964], [8.869, 5.919, 12.966], [10.075, 3.94, 11.708], [4.911, 2.234, 8.607], [9.001, 5.64, 6.571], [4.907, 9.537, 13.32], [5.216, 6.1, 6.384], [1.629, 1.094, 7.908], [1.666, 1.57, 14.163], [0.963, 3.523, 8.071], [4.543, 1.007, 9.692], [9.329, 7.196, 9.36], [5.431, 9.607, 11.793], [3.576, 1.002, 16.162], [8.416, 9.368, 11.211], [4.132, 6.031, 10.621], [4.694, 8.533, 10.798], [1.046, 2.662, 15.2], [6.573, 4.87, 8.477], [2.074, 9.091, 7.562], [6.526, 3.012, 14.257], [3.119, 1.278, 10.374], [8.453, 1.188, 14.051], [4.581, 2.152, 16.612], [7.388, 1.925, 15.115], [6.244, 4.941, 6.87], [4.938, 7.596, 6.912], [1.471, 7.997, 8.557], [6.199, 8.6, 7.184], [1.042, 6.544, 6.033], [1.518, 5.007, 5.749], [0.704, 3.779, 6.469], [9.791, 9.723, 18.286], [3.196, 1.284, 14.615], [6.314, 6.529, 20.933], [9.814, 4.006, 20.744], [8.597, 3.176, 18.116], [8.064, 5.414, 21.226], [8.06, 9.293, 22.679], [8.187, 2.751, 16.223], [6.314, 4.004, 20.742], [5.299, 4.711, 16.589], [2.814, 6.528, 20.935], [4.236, 4.664, 12.944], [4.563, 5.414, 21.225], [1.062, 0.166, 21.211], [8.067, 6.854, 22.746], [7.989, 0.136, 19.009], [9.813, 1.285, 20.925], [6.062, 8.401, 16.952], [8.209, 8.05, 18.674], [2.722, 3.687, 17.957], [4.566, 5.346, 19.042], [4.561, 9.294, 22.683], [4.564, 6.853, 22.748], [7.608, 8.752, 14.591], [6.311, 9.257, 20.73], [4.562, 4.04, 22.694], [9.814, 6.531, 20.924], [4.562, 1.598, 22.74], [9.814, 9.26, 20.728], [6.314, 8.003, 22.316], [2.761, 5.881, 18.203], [6.671, 2.782, 18.459], [2.814, 9.254, 20.729], [8.258, 6.852, 14.603], [1.067, 2.834, 17.198], [1.006, 5.787, 19.11], [2.613, 5.778, 16.218], [1.063, 5.414, 21.224], [9.814, 8.002, 22.31], [1.064, 4.04, 22.696], [1.063, 1.597, 22.742], [4.062, 9.959, 16.325], [2.814, 8.003, 22.316], [2.813, 1.281, 20.924], [10.1, 7.88, 14.692], [5.363, 4.55, 14.585], [9.814, 2.747, 22.323], [6.313, 2.746, 22.322], [6.367, 6.156, 14.437], [5.769, 9.412, 15.17], [8.062, 4.04, 22.698], [8.638, 6.238, 16.425], [2.812, 4.004, 20.74], [0.18, 8.008, 17.764], [2.3, 0.975, 17.188], [4.562, 0.165, 21.21], [1.059, 6.853, 22.746], [6.313, 1.281, 20.927], [6.593, 9.31, 18.68], [4.897, 3.458, 18.074], [8.063, 1.598, 22.744], [2.91, 9.704, 18.439], [9.442, 10.131, 16.413], [6.521, 0.639, 15.585], [1.09, 10.265, 19.115], [1.062, 9.292, 22.682], [9.552, 9.804, 14.44], [8.063, 0.168, 21.21], [4.708, 10.341, 19.058], [8.149, 5.177, 19.014], [9.684, 6.341, 18.2], [2.813, 2.747, 22.32], [9.311, 2.529, 12.83], [10.104, 1.849, 18.15], [1.227, 6.92, 15.407], [1.661, 7.462, 12.562], [1.808, 2.135, 12.648], [6.513, 6.293, 17.736], [3.165, 7.834, 18.156], [10.211, 4.357, 17.433]]}, "structure_after_r2SCAN": {"cell_angstrom": [10.5, 10.5, 28.0], "elements": "O O Si O Si O O O O O Si Si O O O O O O O Si O O Si O O O O O Si O O O O Si O Si O Si O O Si O O O Si O O O Si O Si Si Si Si Si O O O O O O O O O Si Si Si Si O Si O Si Hf O O O Hf Hf O O O O O O Hf Hf O O O O O O O O O O O O O O O Hf Hf O O Hf Hf O O Hf Hf O O O Hf O O Hf Hf Hf O Hf O O O O O Hf O O Hf Hf O Hf O O O O Hf Hf O O Hf Hf Hg O Hg Hg O Hg O O", "tags": "00010011011110000011101100110101000001010110010010111111110011111000000011221221212122212111122122222211211112222122112211212112221121111212111211111111", "positions_angstrom": [[3.497, 2.172, 6.349], [4.709, 10.22, 8.676], [0.591, 2.062, 8.711], [7.484, 2.57, 9.563], [2.102, 1.363, 6.359], [1.678, 7.81, 5.252], [0.847, 1.964, 10.268], [0.952, -0.003, 13.783], [9.574, 1.588, 8.368], [8.633, 0.348, 10.504], [6.806, 4.019, 9.847], [9.238, 5.142, 11.402], [5.468, 3.802, 10.713], [1.025, 2.388, 5.694], [9.637, 4.157, 6.442], [4.038, 8.484, 5.904], [7.383, 0.137, 8.318], [5.687, 0.768, 6.509], [7.05, 9.23, 11.876], [4.162, 4.548, 11.339], [10.008, 6.262, 10.455], [10.448, 8.305, 8.984], [2.206, 2.299, 11.073], [7.774, 4.955, 10.736], [1.365, 6.654, 7.632], [8.922, 6.267, 8.063], [8.182, 8.151, 9.936], [2.318, 7.81, 9.948], [2.509, 8.99, 6.01], [9.617, 9.099, 12.106], [2.26, 10.498, 5.484], [2.838, 3.761, 10.825], [4.19, 7.248, 8.28], [8.236, 1.189, 9.186], [9.948, 6.637, 5.717], [6.011, 10.142, 7.651], [7.526, 5.428, 6.022], [3.946, 7.41, 9.9], [5.747, 3.474, 6.424], [5.503, 0.527, 10.972], [4.978, 2.168, 6.964], [9.2, 5.726, 12.873], [10.084, 3.791, 11.333], [4.911, 2.234, 8.607], [9.001, 5.64, 6.571], [4.977, 9.37, 13.259], [5.216, 6.1, 6.384], [1.629, 1.094, 7.908], [1.789, 1.349, 14.033], [0.963, 3.523, 8.071], [4.596, 0.995, 9.694], [9.314, 7.202, 9.306], [5.49, 9.56, 11.757], [3.792, 0.786, 15.961], [8.414, 9.331, 11.073], [4.088, 6.013, 10.647], [4.748, 8.504, 10.737], [1.113, 2.329, 15.112], [6.573, 4.87, 8.477], [2.074, 9.091, 7.562], [6.704, 2.805, 14.034], [3.188, 1.202, 10.407], [8.69, 1.042, 13.853], [4.815, 1.95, 16.332], [7.586, 1.758, 14.93], [6.244, 4.941, 6.87], [4.938, 7.596, 6.912], [1.471, 7.997, 8.557], [6.199, 8.6, 7.184], [1.042, 6.544, 6.033], [1.518, 5.007, 5.749], [0.704, 3.779, 6.469], [10.049, 9.36, 18.199], [3.324, 1.049, 14.427], [6.559, 6.232, 20.719], [10.059, 3.709, 20.53], [8.805, 2.906, 17.961], [8.309, 5.116, 21.012], [8.305, 8.996, 22.465], [8.408, 2.561, 16.018], [6.559, 3.707, 20.528], [5.601, 4.479, 16.412], [3.058, 6.231, 20.721], [4.258, 4.597, 12.93], [4.808, 5.117, 21.011], [1.307, -0.131, 20.997], [8.312, 6.557, 22.532], [8.234, -0.153, 18.776], [10.058, 0.988, 20.711], [6.339, 8.132, 16.729], [8.466, 7.755, 18.492], [2.972, 3.471, 17.738], [4.832, 5.092, 18.818], [4.806, 8.996, 22.469], [4.809, 6.556, 22.534], [7.918, 8.559, 14.405], [6.556, 8.96, 20.516], [4.807, 3.743, 22.48], [10.059, 6.234, 20.71], [4.806, 1.301, 22.526], [10.059, 8.962, 20.514], [6.559, 7.706, 22.102], [3.011, 5.64, 18.032], [6.884, 2.47, 18.22], [3.058, 8.957, 20.515], [8.454, 6.641, 14.473], [1.277, 2.569, 17.092], [1.261, 5.517, 18.905], [2.824, 5.573, 16.03], [1.307, 5.117, 21.01], [10.059, 7.704, 22.096], [1.309, 3.743, 22.482], [1.308, 1.3, 22.528], [4.328, 9.757, 16.097], [3.058, 7.706, 22.102], [3.058, 0.983, 20.71], [10.551, 7.745, 14.181], [5.566, 4.352, 14.45], [10.058, 2.45, 22.109], [6.558, 2.449, 22.108], [6.63, 5.929, 14.23], [6.007, 9.184, 15.039], [8.307, 3.742, 22.484], [9.0, 6.086, 16.202], [3.057, 3.707, 20.526], [0.444, 7.707, 17.535], [2.556, 0.739, 17.022], [4.807, -0.133, 20.996], [1.304, 6.555, 22.532], [6.558, 0.984, 20.713], [6.834, 9.044, 18.496], [5.13, 3.189, 17.872], [8.308, 1.3, 22.53], [3.158, 9.434, 18.27], [9.789, 9.849, 16.25], [6.808, 0.407, 15.374], [1.323, 9.981, 18.903], [1.307, 8.995, 22.468], [9.694, 9.725, 14.361], [8.308, -0.13, 20.996], [4.971, 10.059, 18.833], [8.363, 4.894, 18.785], [9.945, 6.044, 18.044], [3.058, 2.449, 22.106], [9.48, 2.395, 12.599], [10.318, 1.596, 18.0], [1.478, 6.741, 15.239], [0.792, 7.736, 12.059], [1.859, 2.139, 12.609], [6.712, 6.067, 17.712], [3.412, 7.589, 17.901], [10.419, 4.089, 17.263]]}, "run_times": ["melt and quench of 2 cells with the learned potential PET-MAD, 64 runs (152 atoms): 1,968 to 5,319 s each on 4 vCPUs (AMD EPYC, Intel Xeon).", "r²SCAN relaxation, 122 runs (152 atoms): 125 to 1,780 s each on 16 vCPUs (AMD EPYC, Intel Xeon).", "HSE06 single point, 4 runs (152 atoms): 335 to 426 s each on 16 vCPUs (AMD EPYC)."]}